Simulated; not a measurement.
{"formula": "KNp(AsO4)2", "space_group": "C2/m", "property": "relaxed structure and formation energy", "method": {"name": "r²SCAN+U (U = 1 eV on Np)", "program": "dft", "known_error": "On 18 oxides and halides of Np and Pu in our tests, each left out of the fit of its elements' energies, it missed measured formation enthalpies by 0.04 eV per atom on average, but, partly against estimated enthalpies, it put some halides 0.05 to 0.27 too low."}, "notes": ["A learned potential took the relaxation's first steps, and DFT finished it. No distortion of lower symmetry was looked for, except any that an order of spins or orbitals brings, so the crystal may be unstable against one.", "The values with spin–orbit coupling rest on a further run, with no atom moved and the spins started along c. All the others leave it out.", "The hull is built from a list of measured and predicted phases of these elements, in the same method. Most of those were relaxed by a learned potential and then loosely by DFT, which in a few left the potential's cell as it was.", "The energies of the metals with a U, and of O₂, F₂ and Cl₂, each have a shift that is fitted to measured formation enthalpies.", "A label such as O1 counts that element's sites, in the structure's order.", "The formation energy is relative to bcc K, Np's fitted energy, black As (not its usual form) and O₂'s fitted energy.", "Our list of phases has no other structure of this formula, so none was compared.", "The moments on neptunium are the spins alone, without the orbital moment, which opposes the spin and is usually as large or larger. The real moments on neptunium, and their order, may be quite different, or they may vanish.", "Neptunium has no stable isotope, so this crystal is radioactive.", "The formation energy isn't corrected for spin–orbit coupling.", "In our tests on NpO₂ and PuO₂, the gap in r²SCAN+U was 0.9 to 1.4 eV too narrow (against the measured gaps in McCleskey et al., J. Appl. Phys. 113, 013515, 2013).", "With spin–orbit coupling a gap in r²SCAN+U is usually too narrow, so it needn't be nearer the real one than the gap without.", "r²SCAN+U can choose the wrong magnetic order, or give one to a crystal that really has none."], "caution": "Some of these results are doubtful; see the notes after them.", "values": {"formation_energy_eV_per_atom": -2.06, "energy_above_hull_meV_per_atom": 17, "band_gap_eV": 1.68, "gap_is_direct": false, "least_direct_gap_eV": 1.69, "density_g_per_cm3": 4.46, "volume_Å3_per_atom": 17.17, "magnetic_order": "ferromagnetic", "kind_of_order_is_decided_in_this_method": false, "net_moment_μB_per_formula_unit": 2.0, "band_gap_with_spin_orbit_eV": 1.48, "dimensions_of_bonding": 3, "is_polar": false, "nearest_neighbours_Å": {"As–O": 1.62, "Np–O": 2.06, "K–O": 2.81}, "neighbours": {"K": "10 O (2 at 2.81, 4 at 2.95 and 4 at 3.43 Å)", "Np": "6 O (2 at 2.06 and 4 at 2.18 Å) [NpO₆ octahedron]", "As": "4 O (1 at 1.62, 2 at 1.71 and 1 at 1.75 Å) [AsO₄ tetrahedron, angles 102 to 115°]", "O1": "1 As at 1.75 Å and 1 Np at 2.06 Å", "O2": "1 As at 1.62 Å and 3 K (1 at 2.81 and 2 at 3.43 Å)", "O3": "1 As at 1.71 Å, 1 Np at 2.18 Å and 1 K at 2.95 Å"}, "shortest_distances_of_other_pairs_Å": {"K–As": 3.77}, "lowest_mixture_of_other_formulas": [{"formula": "NpO(AsO4)", "space_group": "C2/c", "share_of_atoms": 0.583, "formation_energy_eV_per_atom": -2.303, "structure_is_from": "Alexandria"}, {"formula": "KAsO3", "space_group": "Pbcn", "share_of_atoms": 0.417, "formation_energy_eV_per_atom": -1.759, "structure_is_from": "the Materials Project"}], "energy_above_that_mixture_meV_per_atom": 17}, "structure": {"cell": {"a": 8.779, "b": 5.764, "c": 8.171, "beta": 94.49}, "sites": [["K", "2a", 0, 0, 0], ["Np", "2c", 0, 0, 0.5], ["As", "4i", 0.3696, 0, 0.7266], ["O", "4i", 0.2324, 0, 0.5597], ["O", "4i", 0.3013, 0, 0.9056], ["O", "8j", 0.0233, 0.2615, 0.3107]], "relaxed_in": "r²SCAN+U (U = 1 eV on Np)", "before_relaxation": {"source": "a calculated one from the Alexandria database", "space_group": "P-3m1", "cell": {"a": 5.722, "c": 7.89}, "sites": [["K", "1a", 0, 0, 0], ["Np", "1b", 0, 0, 0.5], ["As", "2d", "1/3", "2/3", 0.2501], ["O", "2d", "1/3", "2/3", 0.0402], ["O", "6i", 0.1711, 0.8289, 0.3369]]}}, "notes_on_the_results": {"notes": ["The crystal's relaxation moved far from the starting structure.", "The crystal's relaxation began in space group P-3m1 with 12 atoms in the primitive cell, and didn't keep that symmetry.", "Through its 6 O, Np shares corners with 6 As. Through its 4 O, As shares corners with 3 Np. That count leaves out K.", "The magnetic order is undecided, since the lowest states are too close to rank with confidence.", "Occupations of the f shells' natural orbitals, out of 1 for each spin, with U = 1 eV on Np: Np, majority 1.00, 0.99, 0.31, 0.21, 0.19, 0.11, 0.10 and minority 0.19, 0.15 × 2, 0.09, 0.08, 0.04, 0.00. These 5f orbitals are found without spin–orbit coupling, which would mix them, so the real states are combinations of them.", "The electrons with a U may settle in several states, and this is the lowest that a search found in this cell. The orbitals with a U have less symmetry than the starting structure, and the atoms were free to follow. An order of f orbitals can distort a crystal far more here than it really does.", "The band gap is indirect, from a point near k = (0.6, 0, 0.29) to the zone-boundary point k = (1, 0, 0). Both edges of the gap belong to the majority spin. The least direct gap within one spin lies at the zone-boundary point k = (1, 0, −0.5). Here k is in the reciprocal axes of the conventional cell."]}, "run_times": {"relaxation_and_ground_state": ["The learned potential PET-OMat, first guess at the structure, which DFT may not use (12 atoms): 10 s on 4 vCPUs (Intel Xeon).", "r²SCAN+U single point, 20 runs: from 18 s (12 atoms, 48 k-points, light settings) to 1.8 min (12 atoms, 48 k-points, spin-polarised) on 4 vCPUs (Intel Xeon), summing to 17 min.", "r²SCAN+U single point, 10 runs (spin-polarised): from 21 s (24 atoms, 72 k-points, light settings) to 75 s (48 atoms, 16 k-points, light settings) on 16 vCPUs (Intel Xeon), summing to 7.1 min.", "r²SCAN+U search for the lowest filling of the orbitals, 3 runs (12 atoms, spin-polarised, light settings): from 19 s (16 k-points) to 3.1 min (18 k-points) on 4 vCPUs (Intel Xeon), summing to 4.1 min.", "r²SCAN+U relaxation (12 atoms, 48 k-points, spin-polarised, 21 steps): 13 min on 4 vCPUs (Intel Xeon).", "r²SCAN+U relaxation, 5 runs (spin-polarised): from 22 s (12 atoms, 48 k-points, 2 steps) to 11 min (24 atoms, 36 k-points, 22 steps) on 16 vCPUs (Intel Xeon), summing to 15 min.", "r²SCAN+U single point with band energies, 2 runs (12 atoms, 196 k-points, spin-polarised): 26 s (bands at 39 k-points) and 32 s (bands at 106 k-points) on 16 vCPUs (Intel Xeon).", "r²SCAN+U single point with band energies (12 atoms, 30 k-points, bands at 15 k-points, spin-polarised): 35 s on 4 vCPUs (Intel Xeon).", "r²SCAN+U+SOC single point with band energies, 2 runs (12 atoms, 30 k-points): 77 s (bands at 15 k-points) and 5.2 min (with a search for the band edges over many further k-points) on 16 vCPUs (Intel Xeon).", "Together these used 10 vCPU-hours."]}}